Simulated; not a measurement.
{"material": "amorphous SiO₂/largely crystalline HfO₂ with an oxide layer of 75% Al and 25% Lu", "family": "dipole layers between amorphous silica and largely crystalline hafnia", "design": {"dopant": "Al", "codopant": "Lu", "share": 25}, "added_cations_1e14_per_cm2": {"Al": 5.44, "Lu": 1.81}, "method": "Learned potentials made this structure. NEP89 quenched the two films, and PET-MAD relaxed them, and then, with every mass set to 25 u, melted the middle of the stack at 5000 K, held it at 3200 K for 4.5 ps, cooled it to 1400 K in 9 ps and then to 100 K, and relaxed it. r²SCAN at 500 eV (PAW, Γ point, dipole correction) then relaxed it for up to 12 steps, towards 0.12 eV/Å. Atoms tagged 0 stayed where the potentials put them, and those tagged 2 moved as one body. The undoped stacks' and crystalline oxides' values were calculated beforehand in the DFT code, with the same PAW files. A threshold shift is the vacuum step of a blank, which is the same stack with a layer of HfO₂, less this stack's.", "check_against_measurements": "This method missed its check: for six elements, differences between mean shifts were 0.32 V off, where 0.25 was allowed and predicting no change gives 0.44. That supports a large change's direction, and not its size. The other quantities are unchecked. Measured with Al alone, in other stacks: +40 mV for each 10¹⁴/cm² (Suarez-Segovia et al., IEEE Electron Device Letters), and +0.12 V for 0.56 nm of its oxide (Zheng et al., IEEE Transactions on Electron Devices, 2022). No measured shift was compared for Lu.", "limits": "There is no silicon channel, gate metal or fixed charge, and the layer was put at the interface by hand. The potentials have no explicit long-range electrostatics. PET-MAD's energies favour large dipoles more than r²SCAN's do, so it probably exaggerates differences between layers. The slab's free faces can set its gap. The melt's height is fixed by an assumed volume for each oxide, which the added thickness mostly repeats.", "note": "This is one small glass. Its step scatters from glass to glass by 0.6 to 1.2 V, depending on the layer, so only the mean of many is a prediction. A state's shares are as the DFT code divides it among the atoms, and another division would give other shares.", "zero_of_the_shifts": "The blank only adds HfO₂ to HfO₂, which should shift nothing, yet its vacuum step lies 0.26 ± 0.05 V from that of the stack with no layer, for an unknown cause. So the zero of these shifts is unsure by about that much, and those from the blank were mostly more negative than the measured ones. This layer's mean shift is negative from the blank and positive from the stack with no layer, so the calculation doesn't show which way it moves a threshold.", "threshold_shift_of_all_cells_V": {"mean": -0.041, "standard_error": 0.077, "cells": 127, "mean_from_the_stack_with_no_layer": 0.223}, "r2SCAN": {"vacuum_step_hafnia_less_silica_eV": -1.62, "slab_gap_eV": 3.39, "highest_filled_state_shares": {"O": 0.95, "Si": 0.04, "Hf": 0.0, "Al": 0.01, "Lu": 0.0}, "lowest_empty_state_shares": {"O": 0.44, "Si": 0.0, "Hf": 0.56, "Al": 0.0, "Lu": 0.0}, "threshold_shift_V": -0.076, "largest_force_left_eV_per_angstrom": 0.155, "dopants": {"Al": {"effective_coordination_number": 4.06, "oxygen_bond_angstrom": 1.801, "share_of_its_oxygens_on_Si": 0.39, "share_of_its_oxygens_on_Hf": 0.57}, "Lu": {"effective_coordination_number": 5.39, "oxygen_bond_angstrom": 2.253, "share_of_its_oxygens_on_Si": 0.18, "share_of_its_oxygens_on_Hf": 0.82}}, "Si_O_Si_bridges": 41, "oxygens_on_one_Si": 14, "O_O_bonds": 0}, "structure_from_the_learned_potentials": {"cell_angstrom": [10.5, 10.5, 29.0], "elements": "O O O O O Si Si O O O O O O O Si O O Si O O O Si Si Si Si O O Si O O O Si O Si O O O O O O O Si O O O Si O Si O O Si Si O O Si O Si O O Si Si O O O Si O Si O O Si O Si O O O O Hf Hf O Hf Hf O O O O O O O O Hf O O Hf Hf O Hf O Hf Hf O O O Hf O Hf Hf O Hf O Hf O O O O Hf O Hf Hf O Hf O Hf O Hf O O O O O O O O O O O O O O O Hf Hf Hf O O O O O Al O O Al O Al Al O O O Lu Lu O O Al Al O", "tags": "00010000110000011110000101110100111110010010011010111110110100111001111021121221221111122221212221111121122211212212122211121112221211222121211211111111111111111111", "positions_angstrom": [[8.595, 2.858, 5.386], [7.49, 2.323, 7.696], [4.572, 2.184, 7.981], [3.676, 6.405, 12.525], [8.938, 7.068, 8.638], [7.246, 3.088, 6.287], [4.482, 1.883, 6.391], [7.182, 4.684, 6.57], [9.564, 3.98, 12.141], [3.422, 2.101, 10.428], [0.291, 10.341, 8.051], [3.583, 8.041, 5.934], [9.866, 8.601, 6.344], [5.073, 6.066, 6.498], [10.054, 2.414, 5.988], [0.204, 2.412, 13.881], [1.698, 4.354, 12.416], [4.656, 1.629, 9.517], [6.084, 1.964, 10.287], [5.875, 2.416, 5.707], [7.478, 7.368, 6.536], [3.532, 6.531, 6.538], [8.811, 2.454, 8.618], [4.219, 7.912, 12.246], [6.568, 6.095, 7.073], [8.941, 4.066, 9.154], [2.123, 9.831, 10.496], [4.612, 4.906, 16.432], [2.935, 6.519, 8.059], [3.136, 5.084, 10.323], [10.207, 0.818, 5.65], [3.209, 9.513, 6.522], [4.154, 3.79, 12.456], [7.126, 8.698, 11.94], [0.3, 9.926, 12.691], [2.732, 1.184, 13.36], [8.999, 1.176, 9.574], [2.65, 5.409, 5.725], [6.499, 6.269, 8.694], [7.38, 2.351, 12.543], [4.184, 0.282, 6.146], [2.167, 3.931, 6.266], [0.726, 5.679, 9.34], [8.343, 9.506, 8.163], [10.048, 2.59, 7.598], [7.168, 6.254, 10.275], [4.668, 0.003, 9.659], [9.527, 10.202, 9.06], [6.678, 5.147, 11.387], [0.786, 3.398, 5.562], [3.173, 4.95, 11.966], [0.83, 9.282, 11.245], [10.013, 9.384, 10.314], [4.039, 8.165, 10.614], [10.122, 8.362, 12.986], [2.064, 4.099, 7.9], [3.501, 9.399, 9.7], [0.638, 7.746, 11.83], [1.741, 9.798, 5.926], [9.61, 5.616, 9.371], [8.673, 8.107, 7.368], [3.147, 9.31, 8.124], [8.779, 6.037, 10.68], [3.424, 9.02, 13.11], [6.484, 1.281, 11.712], [3.262, 2.797, 5.861], [2.335, 5.307, 8.971], [6.959, 7.84, 10.596], [0.174, 4.949, 14.429], [0.297, 3.958, 13.156], [8.514, 8.344, 12.713], [0.245, 10.005, 6.46], [3.882, 2.826, 23.547], [1.994, 4.848, 19.381], [5.661, 6.082, 16.194], [1.441, 2.826, 23.608], [6.641, 10.352, 16.714], [2.59, 4.575, 23.182], [9.09, 8.075, 21.593], [9.453, 8.846, 15.917], [0.002, 6.324, 22.083], [9.131, 9.83, 23.544], [3.027, 7.563, 18.801], [5.533, 8.639, 17.493], [4.974, 9.828, 19.946], [0.479, 8.536, 17.326], [2.275, 1.398, 15.966], [9.13, 2.829, 23.546], [6.689, 2.827, 23.6], [2.589, 1.075, 23.181], [6.37, 1.078, 21.782], [5.587, 5.702, 19.73], [7.836, 4.577, 23.175], [3.966, 4.465, 19.236], [1.44, 9.823, 23.606], [0.003, 2.827, 22.077], [9.093, 1.083, 21.59], [7.54, 5.007, 19.858], [4.122, 1.115, 19.454], [5.356, 1.16, 17.855], [4.996, 2.856, 20.031], [7.998, 4.254, 14.259], [2.589, 8.074, 23.183], [7.648, 4.983, 17.832], [9.268, 5.021, 15.757], [5.252, 6.327, 22.073], [6.366, 4.578, 21.784], [7.837, 8.076, 23.175], [6.541, 1.963, 15.83], [7.21, 2.902, 17.544], [3.842, 1.078, 21.596], [10.424, 2.772, 19.965], [6.69, 6.328, 23.599], [3.883, 9.83, 23.553], [6.986, 7.062, 17.423], [3.841, 8.081, 21.596], [1.378, 10.392, 17.191], [7.839, 1.078, 23.173], [1.118, 1.076, 21.792], [0.005, 9.825, 22.077], [8.003, 8.899, 17.4], [9.23, 1.201, 19.471], [3.041, 2.549, 18.317], [5.252, 2.827, 22.074], [8.489, 6.887, 16.062], [0.241, 1.169, 18.064], [7.799, 3.017, 19.529], [1.116, 4.578, 21.796], [1.442, 6.324, 23.614], [3.885, 6.327, 23.55], [7.928, 7.019, 19.33], [6.69, 9.828, 23.601], [0.297, 5.153, 17.246], [9.83, 9.759, 19.885], [9.087, 4.583, 21.591], [3.838, 4.581, 21.593], [9.131, 6.326, 23.555], [7.894, 0.95, 17.983], [1.118, 8.071, 21.794], [4.233, 2.011, 16.304], [5.251, 9.828, 22.078], [1.441, 6.51, 18.364], [4.742, 0.222, 15.324], [6.368, 8.078, 21.784], [10.338, 7.839, 14.452], [0.363, 10.406, 15.393], [7.163, 10.31, 11.675], [3.643, 2.183, 12.152], [5.769, 8.269, 12.754], [5.288, 3.8, 17.542], [4.198, 8.812, 18.674], [8.954, 3.086, 16.466], [9.293, 8.06, 19.786], [1.278, 1.123, 14.41], [3.367, 5.359, 17.375], [0.05, 6.799, 19.797], [5.052, 1.037, 12.536], [8.332, 2.038, 14.573], [0.966, 3.312, 18.201], [8.084, 10.305, 15.234], [3.08, 10.212, 18.254], [4.098, 10.497, 13.703], [7.83, 4.199, 12.427], [4.148, 3.779, 15.358]]}, "structure_after_r2SCAN": {"cell_angstrom": [10.5, 10.5, 29.0], "elements": "O O O O O Si Si O O O O O O O Si O O Si O O O Si Si Si Si O O Si O O O Si O Si O O O O O O O Si O O O Si O Si O O Si Si O O Si O Si O O Si Si O O O Si O Si O O Si O Si O O O O Hf Hf O Hf Hf O O O O O O O O Hf O O Hf Hf O Hf O Hf Hf O O O Hf O Hf Hf O Hf O Hf O O O O Hf O Hf Hf O Hf O Hf O Hf O O O O O O O O O O O O O O O Hf Hf Hf O O O O O Al O O Al O Al Al O O O Lu Lu O O Al Al O", "tags": "00010000110000011110000101110100111110010010011010111110110100111001111021121221221111122221212221111121122211212212122211121112221211222121211211111111111111111111", "positions_angstrom": [[8.595, 2.858, 5.386], [7.49, 2.323, 7.696], [4.572, 2.184, 7.981], [3.474, 6.472, 12.585], [8.938, 7.068, 8.638], [7.246, 3.088, 6.287], [4.482, 1.883, 6.391], [7.182, 4.684, 6.57], [9.27, 4.074, 12.018], [3.253, 2.164, 10.297], [0.291, 10.341, 8.051], [3.583, 8.041, 5.934], [9.866, 8.601, 6.344], [5.073, 6.066, 6.498], [10.054, 2.414, 5.988], [-0.106, 2.627, 13.747], [1.411, 4.567, 12.368], [4.55, 1.656, 9.505], [5.937, 2.032, 10.31], [5.875, 2.416, 5.707], [7.478, 7.368, 6.536], [3.532, 6.531, 6.538], [8.811, 2.454, 8.618], [4.096, 7.942, 12.275], [6.568, 6.095, 7.073], [8.925, 4.072, 9.147], [2.043, 9.807, 10.521], [3.868, 5.391, 16.088], [2.935, 6.519, 8.059], [3.07, 5.151, 10.358], [10.207, 0.818, 5.65], [3.209, 9.513, 6.522], [3.87, 3.818, 12.448], [6.975, 8.766, 11.942], [0.225, 10.092, 12.763], [2.373, 1.256, 13.115], [9.002, 1.177, 9.572], [2.65, 5.409, 5.725], [6.499, 6.269, 8.694], [7.15, 2.424, 12.562], [4.184, 0.282, 6.146], [2.167, 3.931, 6.266], [0.697, 5.676, 9.339], [8.343, 9.506, 8.163], [10.048, 2.59, 7.598], [7.109, 6.339, 10.246], [4.565, 0.038, 9.724], [9.527, 10.202, 9.06], [6.488, 5.247, 11.279], [0.786, 3.398, 5.562], [2.946, 5.037, 11.997], [0.754, 9.336, 11.321], [9.965, 9.42, 10.363], [3.961, 8.171, 10.634], [9.965, 8.504, 13.12], [2.064, 4.099, 7.9], [3.432, 9.402, 9.713], [0.508, 7.864, 12.022], [1.741, 9.798, 5.926], [9.574, 5.62, 9.38], [8.673, 8.107, 7.368], [3.147, 9.31, 8.124], [8.7, 6.084, 10.663], [3.307, 9.088, 13.098], [6.255, 1.344, 11.749], [3.262, 2.797, 5.861], [2.335, 5.307, 8.971], [6.935, 7.933, 10.578], [-0.283, 5.188, 14.279], [-0.022, 4.146, 13.054], [8.374, 8.537, 12.773], [0.245, 10.005, 6.46], [3.016, 3.528, 23.236], [1.205, 5.424, 19.048], [4.932, 6.573, 15.888], [0.575, 3.527, 23.296], [5.94, 10.822, 16.61], [1.724, 5.277, 22.871], [8.224, 8.776, 21.282], [8.748, 9.212, 15.802], [-0.864, 7.026, 21.772], [8.265, 10.532, 23.232], [2.362, 7.999, 18.592], [4.878, 9.132, 17.389], [4.22, 10.491, 19.672], [-0.182, 9.066, 17.192], [1.744, 1.474, 15.593], [8.264, 3.531, 23.234], [5.823, 3.529, 23.289], [1.723, 1.777, 22.87], [5.504, 1.779, 21.471], [4.776, 6.344, 19.35], [6.97, 5.278, 22.863], [3.182, 5.162, 18.87], [0.575, 10.525, 23.295], [-0.862, 3.528, 21.766], [8.227, 1.785, 21.278], [6.711, 5.55, 19.619], [3.305, 1.743, 19.144], [4.638, 1.729, 17.622], [4.097, 3.529, 19.713], [7.566, 4.519, 14.08], [1.723, 8.776, 22.872], [6.875, 5.52, 17.574], [8.694, 5.54, 15.454], [4.386, 7.029, 21.762], [5.5, 5.279, 21.472], [6.971, 8.778, 22.864], [5.988, 2.432, 15.599], [6.483, 3.471, 17.27], [2.976, 1.779, 21.284], [9.617, 3.481, 19.65], [5.824, 7.029, 23.288], [3.017, 10.531, 23.242], [6.236, 7.494, 17.192], [2.975, 8.783, 21.285], [0.646, 10.929, 16.976], [6.973, 1.779, 22.862], [0.252, 1.778, 21.48], [-0.861, 10.526, 21.765], [7.491, 9.297, 17.472], [8.498, 1.853, 19.19], [2.252, 3.014, 17.815], [4.386, 3.528, 21.763], [7.705, 7.384, 15.754], [-0.444, 1.769, 17.812], [6.964, 3.552, 19.269], [0.25, 5.279, 21.485], [0.577, 7.026, 23.302], [3.019, 7.029, 23.238], [7.107, 7.486, 19.17], [5.824, 10.53, 23.29], [-0.46, 5.855, 16.994], [9.034, 10.424, 19.62], [8.221, 5.285, 21.279], [2.973, 5.283, 21.282], [8.265, 7.028, 23.243], [7.199, 1.5, 17.725], [0.252, 8.773, 21.483], [3.533, 2.464, 16.024], [4.385, 10.53, 21.766], [0.619, 7.183, 18.15], [4.26, 0.569, 15.249], [5.502, 8.78, 21.473], [10.038, 8.083, 14.63], [-0.487, 10.857, 15.186], [6.925, 10.375, 11.71], [3.376, 2.248, 12.015], [5.662, 8.212, 12.742], [4.55, 4.314, 17.217], [3.458, 9.332, 18.514], [8.418, 3.673, 16.394], [8.383, 8.743, 19.38], [0.769, 1.146, 14.035], [2.614, 5.877, 16.985], [-0.794, 7.495, 19.52], [4.786, 1.136, 12.498], [7.974, 2.29, 14.638], [0.169, 3.946, 17.857], [7.34, 10.592, 15.152], [2.305, 10.689, 18.076], [3.745, 10.665, 13.632], [7.548, 4.265, 12.308], [3.392, 4.215, 15.064]]}, "run_times": ["melt and quench of 2 cells with the learned potential PET-MAD, 64 runs (164 atoms): 2,126 to 6,002 s each on 4 vCPUs (AMD EPYC, Intel Xeon).", "r²SCAN relaxation, 128 runs (164 atoms): 113 to 1,000 s each on 16 vCPUs (AMD EPYC, Intel Xeon).", "HSE06 single point, 4 runs (164 atoms): 379 to 558 s each on 16 vCPUs (AMD EPYC)."]}